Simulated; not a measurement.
{"formula": "MgHg2Se3", "space_group": "Imm2", "property": "lattice thermal conductivity", "of": {"temperature_K": 300}, "method": {"name": "the phonons' Boltzmann equation with three-phonon, four-phonon and isotope scattering, and wave-like tunnelling between branches, on forces from r²SCAN+rVV10", "program": "The DFT code, phono3py 4.13 and FourPhonon 1.3, with our own scripts for the force constants", "known_error": "In our tests near 300 K, some in PBEsol, crystals that were too anharmonic for this method or had imaginary modes came out at 0.3 to 4 times the measured value."}, "notes": ["Mg and Hg are ordered here on sites with like surroundings, over which a real sample may mix them at random. The conductivity is the ordered model's. Scattering by disorder is left out, so the disordered alloy's may be several times lower, above all where it mixes unlike masses.", "An element's sites are numbered in the order in which the structure lists them.", "Wavevectors q are in the reciprocal axes of the conventional cell.", "The values leave out spin–orbit coupling."], "caution": "Some of these results are doubtful; see the notes after them.", "structure": {"cell": {"a": 4.314, "b": 12.865, "c": 6.041}, "sites": [["Mg", "2a", 0, 0, 0], ["Hg", "4d", 0, 0.3343, 0.0058], ["Se", "2b", 0, 0.5, 0.2712], ["Se", "4d", 0, 0.1619, 0.2479]], "relaxed_in": "r²SCAN+rVV10", "starting_structure": "a calculated one from the Alexandria database"}, "values": {"conductivity_W_per_m_K": null}, "ground_state": {"method": "r²SCAN+rVV10", "program": "dft", "energy_above_hull_meV_per_atom": 36, "magnetic_order": "none"}, "notes_on_the_results": {"notes": ["The conductivity isn't settled, since at 300 K the calculated widths of its phonons are on average 9.3% of their frequencies, and we trust this perturbation theory only up to 8%. Without four-phonon scattering, whose calculated rates are unsure once they are so high, the mean width would be 5.1%. The fitted force constants give no imaginary phonon.", "The solution itself came to 0.58 W/(m K), as a mean over directions. That and the figures below may be far off, and count as no values. In our tests, crystals that were too anharmonic mostly came out at 0.4 to 0.9 times their measured conductivities, but CuI at 4 times. The force constants were fitted to the forces in 244 randomly displaced supercells, with Born charges found by perturbation theory with r²SCAN.", "By direction, the solution came to 0.82 W/(m K) along a, 0.40 along b and 0.51 along c.", "The heat capacity is 1.42 MJ/(m³ K). In displacements as large as classical thermal motion's, the cubic forces are 26% of the harmonic ones. The strongest bonds set that figure, which says little of a loosely held atom. Over all the modes, most of which carry little heat, the phonons' widths are on average 9.3% of their frequencies, and would be 5.1% without four-phonon scattering. Four-phonon collisions make 39% of the scattering of those that carry the heat.", "Half of the heat is carried by phonons below 31 cm⁻¹, and nine tenths below 94, in a spectrum that reaches 300 and whose widest gap runs from 181 to 271. Half is carried by free paths of over 6.1 nm, in modes that hold 1.2% of the heat capacity. Half is carried by phonons that are faster than 1.5 km/s, and half by those that live longer than 3.2 ps. These medians follow whichever modes still carry the heat, so more scattering can raise them. Those figures are of the mean over directions. In the worst one, half of the heat is carried by modes that hold 0.18% of the heat capacity, and the carriers' velocities have a median component that way of 1.1 km/s, and their lifetimes a median of 9.0 ps. In the best, those are 1.3%, 1.8 km/s and 2.2 ps.", "By frequency, in steps of 20 cm⁻¹ from zero, the shares of the heat are 40, 13, 13, 15, 12 and 3%, with 4% above 120. By branch, counted from the lowest at each wavevector, the first 6 carry 17, 22, 5, 9, 4 and 7%, and the other 12 together 37%.", "These are the 8 modes with the largest shares of the heat on this mesh of 2,210 wavevectors, each with its number of equivalent wavevectors, its frequency, speed and lifetime, and their joint share: branch 2 at q = (0, 0, 1/13), ×2, 7 cm⁻¹, 1.6 km/s, 180 ps, 3.6%; branch 2 at q = (1/17, 0, 0), ×2, 8 cm⁻¹, 1.8 km/s, 120 ps, 3.2%; branch 2 at q = (0, 1/5, 0), ×2, 9 cm⁻¹, 1.8 km/s, 66 ps, 2.1%; branch 1 at q = (0, 0, 1/13), ×2, 6 cm⁻¹, 1.4 km/s, 130 ps, 2.1%; branch 2 at q = (0, 1/5, 1/13), ×4, 9 cm⁻¹, 1.3 km/s, 76 ps, 2.0%; branch 1 at q = (1/17, 0, 1/13), ×4, 8 cm⁻¹, 1.4 km/s, 67 ps, 1.9%; branch 3 at q = (0, 1/5, 0), ×2, 17 cm⁻¹, 3.1 km/s, 16 ps, 1.6%; branch 2 at q = (1/17, 0, 1/13), ×4, 8 cm⁻¹, 1.2 km/s, 69 ps, 1.5%. The modes nearest Γ also stand for the longer waves that the mesh misses, so their shares, and those of the lowest frequencies, depend on the mesh. The four-phonon rates are sampled at random, so the lifetime and share of a mode that is scattered mostly that way can be far off.", "It would be 93% higher without four-phonon scattering, 1% higher with one isotope of each element, and the same by relaxation times, which treat every collision as resisting the flow. The rise without four-phonon scattering is more than those collisions' share suggests, partly since it rests on modes with little other scattering, which are sampled coarsely. Tunnelling between modes gives 20% of it, or 0.12 W/(m K), which is left out of the shares of the heat above. Our own correction for the longest sound waves, which phono3py's mesh samples poorly, gives 9% of the conductivity. In grains of 100 nm, whose walls scatter every phonon, it is 0.48 W/(m K), or 83% as much. Of the heat in those grains, tunnelling aside, half is carried below 50 cm⁻¹ and nine tenths below 97, and the lowest three branches carry 32%. With the bulk crystal's tunnelling, the conductivity within such a grain is 0.73 W/(m K) along a, 0.34 along b and 0.38 along c. Tunnelling isn't calculated again for the mean values without four-phonon scattering, with one isotope of each element and in grains, but is held at 0.12 W/(m K).", "By the fitted force constants, the lowest optical mode at Γ is 20 cm⁻¹, moving the atoms mostly along a, with 85% of its kinetic energy on Hg and 15% on Se (15% on Se2); and the lowest mode of the waves that double the cell, at q = (1/2, 1/2, 0), is 17 cm⁻¹, moving the atoms mostly along c, with 85% of its kinetic energy on Hg and 15% on Se (11% on Se2). Under 40 cm⁻¹ the fit can be off by tens of cm⁻¹, and can hide a weak instability.", "At 300 K its phonons are strongly damped. Heat then also shifts their frequencies, which is left out, and can change the value by a third or more.", "Its harmonic spectrum, by frozen waves, leaves it unsettled whether any mode is imaginary.", "The remaining notes are on the crystal's structure and ground state.", "In r²SCAN+rVV10, a gap as narrow as this crystal's is often half the real one, or less."]}, "run_times": {"this_property": ["Drawing of randomly displaced supercells: 2 s on 4 vCPUs (AMD EPYC).", "r²SCAN+rVV10 single point, 248 runs: from 12 s (18 atoms, 32 k-points) to 71 s (30 atoms, 60 k-points) on 16 vCPUs (AMD EPYC), summing to 1.8 h.", "r²SCAN DFPT permittivity and Born charges with their ground state (6 atoms, 240 k-points, further k-points of its own for the field's response): 74 s on 16 vCPUs (Intel Xeon).", "phono3py and FourPhonon, phonon Boltzmann transport with three-phonon scattering and randomly sampled four-phonon processes, after a fit of force constants to given forces (6 atoms, 2,210 three-phonon q-points): 8.3 min on 16 vCPUs (Intel Xeon).", "Together these used 31 vCPU-hours."]}}